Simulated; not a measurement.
{"material": "amorphous Ti₆₅Nb₃₅ oxide", "family": "optical oxide films and glasses", "design": {"base": "Nb", "second": "Ti", "second_percent": 65, "third": null, "third_percent": 0, "fourth": null, "fourth_percent": 0}, "nominal_atomic_percent": {"Nb": 11.02, "O": 68.5, "Ti": 20.47}, "method": "One cell of this glass, which learned potentials quenched from the melt and DFT then relaxed. One cell's values scatter about the glass's. Springs kept the hot anions from pairing. So fast a quench leaves more disorder than a real glass has, and the composition may really crystallise or unmix. VASP then calculated the cells in r²SCAN+rVV10 at one k-point, without spin. A cell counts as relaxed if no force is over 0.15 eV/Å. A learned potential proposes how the ions follow a strain or a field, and directions in which it slides are pinned. That can leave one cell's modulus a fifth too high. The moduli are Voigt's averages, an upper bound. Neighbours are counted within 1.32 times the cation's usual distance to its three nearest anions, and their means are over the cations. The mean bond length averages each kind of bond's median. The formation energy is from the elements' crystals and molecules, whose runs had their own cutoff and k-meshes, with no correction. The electrons' responses are plain r²SCAN's. The spectrum is of independent electrons on a finer mesh, with the empty bands raised by HSE06's shift. Tauc's line is fitted where α is 30,000 to 200,000 per cm, and no gap is given where it ends well below the cells' lowest transitions. The index is at 633 nm, from ε∞ in a finite field, with that spectrum's dispersion.", "check_against_measurements": {"summary": "Against measurements on dense films and bulk glasses of oxides and oxynitrides, this method's mean error, and its root-mean-square error in a change, were: density 1% low and 5% (45 cases); Young's modulus 18% low and 21% (29 cases); index 1% high and 3% (34 cases); dielectric constant κ 3% low and 37% (76 cases); Tauc gap 13% low and 23% (31 cases, and 1 with no value). Over amorphous materials of all sorts, they were 1% high and 2% for 50 bond lengths, and 1% high and 13% for 53 coordination numbers. No formation energy or thermal conductivity was compared.", "properties": {"density": {"bar": "met", "least_change_taken_as_resolved": "12%"}, "Young's modulus": {"bar": "missed, with an error in a change of 21% (23% among films), against a bar of 11% and 64% for predicting no change", "least_change_taken_as_resolved": "26%"}, "refractive index": {"bar": "missed, with an error in a change of 4.1% among films, against a bar of 3.5% and 19% for predicting no change", "least_change_taken_as_resolved": "7%"}, "dielectric constant κ": {"bar": "missed, with an error in a change of 37% (45% among films), against a bar of 15% and 90% for predicting no change", "least_change_taken_as_resolved": "57%"}, "Tauc gap": {"bar": "missed, with an error in a change of 23%, against a bar of 9% and 39% for predicting no change", "least_change_taken_as_resolved": "26%"}, "mean bond length": {"bar": "missed, with an error in a change of 2.7% among films, against a bar of 2% and 22% for predicting no change", "least_change_taken_as_resolved": "4%"}, "mean coordination number": {"bar": "missed, with an error in a change of 13% (15% among films), against a bar of 10% and 69% for predicting no change", "least_change_taken_as_resolved": "17%"}}}, "atoms_in_the_cell": {"Nb": 12, "O": 70, "Ti": 20}, "density_g_per_cm3": 4.056, "youngs_modulus_gpa": 86.508, "mean_coordination": 5.562, "mean_bond_length_angstrom": 1.942, "formation_energy_ev_per_atom": -3.094, "bulk_modulus_gpa": 76.956, "shear_modulus_gpa": 32.952, "failures": [], "structure_from_the_learned_potential": {"cubic_cell_side_angstrom": 10.94, "positions_angstrom": {"Nb": [[7.894, 8.778, 6.924], [2.348, 9.766, 2.332], [10.294, 5.164, 4.727], [0.334, 8.858, 5.239], [6.44, 0.709, 5.069], [2.234, 1.928, 3.591], [9.839, 10.549, 2.772], [10.359, 3.955, 7.775], [6.508, 5.131, 1.475], [6.452, 10.481, 1.548], [4.757, 4.388, 8.873], [7.644, 5.388, 9.021]], "O": [[7.593, 3.576, 1.58], [1.584, 1.657, 10.55], [5.13, 5.143, 0.083], [1.927, 3.04, 2.105], [6.063, 0.485, 3.239], [7.627, 10.125, 5.648], [10.221, 9.936, 0.886], [4.014, 7.494, 6.847], [5.375, 4.376, 2.897], [3.663, 6.083, 9.146], [4.28, 4.069, 7.212], [2.016, 9.556, 0.548], [5.741, 7.653, 4.508], [8.556, 9.884, 8.421], [8.268, 4.31, 7.311], [0.509, 10.427, 9.526], [7.066, 1.203, 8.333], [1.505, 9.869, 6.158], [9.07, 8.943, 3.281], [10.453, 5.725, 6.607], [5.859, 0.606, 0.118], [10.33, 8.167, 9.764], [3.886, 5.75, 4.825], [10.123, 2.206, 0.898], [7.608, 5.802, 10.834], [1.207, 3.948, 8.469], [4.74, 10.43, 8.523], [9.548, 1.627, 3.522], [10.483, 3.271, 6.012], [2.4, 9.144, 8.567], [5.017, 0.191, 5.86], [1.155, 4.939, 4.142], [5.064, 6.894, 1.665], [6.034, 5.963, 8.129], [3.482, 2.898, 4.503], [2.308, 7.157, 10.831], [8.316, 7.232, 8.303], [6.749, 8.843, 2.647], [6.226, 5.069, 5.605], [9.227, 0.542, 10.167], [8.261, 1.772, 5.945], [2.113, 1.271, 7.826], [3.062, 4.024, 10.043], [3.117, 0.307, 3.233], [0.758, 9.179, 3.266], [7.789, 7.319, 5.686], [8.216, 0.197, 1.982], [10.41, 0.567, 7.172], [4.872, 8.195, 9.987], [1.345, 7.318, 5.192], [0.833, 4.993, 0.178], [10.28, 4.422, 2.553], [2.374, 5.939, 2.241], [10.063, 8.411, 6.703], [1.071, 6.86, 8.633], [6.59, 3.808, 9.273], [10.225, 10.574, 4.762], [9.671, 2.552, 8.707], [9.709, 6.752, 4.152], [4.315, 2.233, 9.152], [7.514, 9.373, 0.162], [6.087, 2.664, 5.092], [6.105, 8.49, 7.35], [9.744, 5.36, 9.049], [0.786, 0.478, 2.108], [3.115, 8.22, 3.355], [4.528, 9.666, 1.792], [7.486, 6.26, 2.671], [8.626, 4.159, 4.402], [0.964, 1.648, 4.834]], "Ti": [[9.064, 9.581, 10.319], [10.193, 7.025, 8.148], [1.845, 5.499, 9.69], [1.132, 4.653, 1.924], [4.3, 8.679, 8.313], [9.208, 2.972, 2.234], [0.127, 0.743, 0.273], [4.169, 6.823, 10.877], [5.548, 6.858, 6.22], [8.838, 0.892, 8.405], [5.533, 0.889, 9.263], [2.387, 2.491, 9.228], [7.803, 7.631, 3.79], [4.983, 8.19, 2.874], [10.071, 1.402, 5.434], [1.173, 10.757, 7.824], [4.878, 4.138, 4.589], [2.458, 6.404, 4.013], [1.3, 8.558, 9.93], [7.553, 3.681, 5.765]]}}, "structure_relaxed_by_dft": {"cubic_cell_side_angstrom": 10.933, "positions_angstrom": {"Nb": [[7.877, 8.785, 6.97], [2.35, 9.779, 2.286], [10.325, 5.119, 4.765], [0.012, 8.681, 5.013], [6.418, 0.723, 5.094], [2.242, 1.928, 3.55], [9.918, 10.655, 2.772], [10.351, 3.959, 7.799], [6.484, 5.136, 1.534], [6.452, 10.498, 1.555], [4.757, 4.363, 8.837], [7.635, 5.372, 9.064]], "O": [[7.586, 3.587, 1.605], [1.562, 1.633, 10.419], [5.097, 5.115, 0.141], [1.93, 3.046, 2.067], [6.101, 0.529, 3.246], [7.595, 10.137, 5.713], [10.233, 9.957, 0.877], [4.017, 7.462, 6.89], [5.383, 4.388, 2.958], [3.674, 6.073, 9.162], [4.284, 4.054, 7.167], [2.045, 9.57, 0.495], [5.658, 7.666, 4.535], [8.525, 9.872, 8.459], [8.244, 4.321, 7.308], [0.462, 10.342, 9.444], [7.057, 1.186, 8.242], [1.18, 9.725, 6.092], [9.202, 8.942, 3.519], [10.468, 5.714, 6.647], [5.942, 0.692, 0.145], [10.31, 8.12, 9.791], [3.837, 5.729, 4.846], [10.134, 2.228, 0.87], [7.581, 5.806, 10.865], [1.213, 3.908, 8.407], [4.763, 10.411, 8.629], [9.625, 1.704, 3.479], [10.495, 3.309, 6.006], [2.415, 9.126, 8.531], [4.984, 0.143, 5.83], [1.172, 4.921, 4.152], [5.115, 6.904, 1.692], [6.026, 5.94, 8.16], [3.478, 2.882, 4.488], [2.302, 7.137, 10.823], [8.284, 7.21, 8.344], [6.81, 8.871, 2.726], [6.228, 5.093, 5.609], [9.24, 0.541, 10.152], [8.278, 1.808, 5.888], [2.119, 1.176, 7.711], [3.06, 3.975, 9.946], [3.153, 0.322, 3.16], [0.742, 9.213, 3.179], [7.696, 7.313, 5.723], [8.271, 0.153, 2.061], [10.366, 0.596, 7.169], [4.901, 8.146, 10.028], [1.309, 7.366, 5.069], [0.853, 4.957, 0.137], [10.28, 4.489, 2.55], [2.393, 5.917, 2.215], [9.935, 8.353, 6.712], [1.058, 6.853, 8.624], [6.579, 3.784, 9.302], [10.2, 10.638, 4.756], [9.611, 2.572, 8.729], [9.789, 6.816, 4.322], [4.327, 2.203, 9.079], [7.524, 9.39, 0.212], [6.046, 2.67, 5.196], [6.08, 8.489, 7.418], [9.724, 5.339, 9.071], [0.804, 0.523, 2.073], [3.116, 8.223, 3.259], [4.61, 9.683, 1.756], [7.511, 6.278, 2.72], [8.646, 4.195, 4.403], [0.98, 1.653, 4.807]], "Ti": [[9.08, 9.557, 10.33], [10.155, 7.021, 8.155], [1.882, 5.496, 9.657], [1.131, 4.652, 1.883], [4.327, 8.642, 8.355], [9.236, 3.021, 2.197], [0.115, 0.752, 0.186], [4.16, 6.8, 10.925], [5.575, 6.867, 6.253], [8.844, 0.896, 8.38], [5.575, 0.903, 9.264], [2.4, 2.425, 9.078], [7.824, 7.656, 3.834], [5.023, 8.214, 2.892], [10.088, 1.428, 5.434], [1.158, 10.636, 7.693], [4.84, 4.142, 4.656], [2.461, 6.42, 3.981], [1.299, 8.554, 9.885], [7.55, 3.697, 5.77]]}}, "run_times": ["melt and quench on the learned potential PET-MAD-S 1.6 (with VASP's single points, to correct its pressure), 6 runs (98 to 102 atoms): 5,033 to 8,087 s each on 4 vCPUs (AMD EPYC).", "r²SCAN+rVV10 relaxation in VASP, 6 runs (98 to 102 atoms): 756 to 7,701 s each on 16 vCPUs (AMD EPYC).", "r²SCAN response to a field in VASP, 4 runs (98 to 102 atoms): 1,567 to 8,164 s each on 16 vCPUs (AMD EPYC, Intel Xeon).", "r²SCAN+rVV10 force constants in VASP, 4 runs (98 to 102 atoms): 1,047 to 1,308 s each on 16 vCPUs (AMD EPYC).", "r²SCAN+rVV10 elastic constants in VASP, 6 runs (98 to 102 atoms): 1,153 to 2,201 s each on 16 vCPUs (AMD EPYC, Intel Xeon).", "HSE06 levels in VASP, 4 runs (98 to 102 atoms): 237 to 307 s each on 16 vCPUs (AMD EPYC, Intel Xeon).", "r²SCAN optical spectrum in VASP, 4 runs (98 to 102 atoms): 541 to 1,094 s each on 16 vCPUs (AMD EPYC, Intel Xeon)."]}